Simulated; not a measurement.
{"formula": "Sr2RhZn2", "space_group": "C2/m", "property": "plasma frequency and Fermi velocity", "method": {"name": "r²SCAN", "program": "The DFT code and BoltzTraP2 26.3.1", "known_error": "In our tests on 28 metals, its plasma frequencies missed the measured ones by 13% in the median and were mostly too high, most of all in the magnets Fe and FeSn, at 1.7 and 2.6 times the measured."}, "notes": ["BoltzTraP2 interpolated the bands from 1713 irreducible k-points. The sums over the Fermi surface are at 300 K, without spin–orbit coupling. The plasma frequency is Drude's, unscreened. All electrons are taken to have one mean free path λ, which isn't calculated. Correlations that make electrons heavier are left out."], "structure": {"cell": {"a": 11.397, "b": 4.319, "c": 11.396, "beta": 114.13}, "sites": [["Sr", "4i", -0.001, 0, 0.3398], ["Sr", "4i", 0.2006, 0, 0.1264], ["Rh", "4i", 0.3021, 0, 0.6709], ["Zn", "4i", 0.3026, 0, 0.4448], ["Zn", "4i", 0.4997, 0, 0.1171]], "relaxed_in": "r²SCAN", "starting_structure": "a calculated one from the Alexandria database"}, "values": {"plasma_frequency_eV": 2.87, "rms_fermi_velocity_1e5_m_per_s": 4.23, "resistivity_times_mean_free_path_1e-16_ohm_m2": 27.6, "lowest_plasma_frequency_eV": 2.19, "highest_plasma_frequency_eV": 3.19, "resistivity_times_mean_free_path_along_best_axis_1e-16_ohm_m2": 21.5, "resistivity_times_mean_free_path_along_worst_axis_1e-16_ohm_m2": 45.5}, "ground_state": {"method": "r²SCAN", "program": "dft", "energy_above_hull_meV_per_atom": 8, "magnetic_order": "none"}, "notes_on_the_results": {"notes": ["The plasma frequency is 3.19 eV along b, 3.13 at 2° from the normal to the ab plane and 2.19 at 2° from a, with a root mean square of 2.87. On their own k-mesh, these sums have 0.45 states per eV and atom at the Fermi level.", "The resistivity times λ is 21.5 × 10⁻¹⁶ Ω m² along b, 24.8 normal to the ab plane and 45.5 along a, with a harmonic mean of 27.6."]}, "run_times": {"this_property": ["r²SCAN single point with band energies, 7 runs (10 atoms, 200 k-points): from 10 s (bands at 82 k-points) to 54 s (bands at 1,713 k-points) on 16 vCPUs (AMD EPYC), summing to 3.3 min.", "BoltzTraP2, band interpolation and Boltzmann transport, 4 runs (10 atoms, 7 bands): from 4 s (257 irreducible k-points) to 17 s (1,713 irreducible k-points) on 4 vCPUs (AMD EPYC), summing to 30 s.", "Together these used 55 vCPU-minutes."]}}